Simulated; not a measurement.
{"formula": "Rb2ReF7", "space_group": "C2/c", "property": "orbital make-up of the electronic states", "method": {"name": "r²SCAN, with Löwdin's projections of the states", "program": "our DFT code", "known_error": "In our tests on 61 crystals, our DFT code and VASP agreed within 0.05 eV on a centre and 1 point on a share nine times in ten, but another choice of orbitals often changes a share by 10 to 60% of itself, and typically moves a centre by 0.1 eV, or by 0.3 for an early metal's d and 0.7 for a metal's p."}, "notes": ["Our DFT code projects the states on free atoms' orbitals, made orthogonal by Löwdin's method, and our own script averages over energy, so counts and shares are approximate.", "A shell's centre is the mean energy of the middle 80% of its filled states, over all its element's atoms, and its marks are the means around their 10% and 90% points. Its count includes its share of the bonds, so a formally empty shell has one too.", "What a shell has below the lowest energy that is counted, as in the 2s bands of N, O and F, is left out, so its count can be short.", "Energies are from the valence-band top, and states are counted down to −12 eV, or −17 for Rb 4p. A shell may have gaps between its marks, so its centre is a mean and needn't be a level. Weight in a distant band can pull a mark far out, and the centre too.", "The shares of the highest filled and the lowest empty state are means over any states that are degenerate with them. Those within 0.3 eV can differ, since a flatter band nearby can outweigh that state.", "The rest of the states lies in shells that aren't named, such as most elements' outer s, or in no orbital, as between the atoms. Most metals' empty p shells aren't projected on, so their neighbours' counts and shares take in part of that weight.", "These states are calculated without spin–orbit coupling, which would split Rb 4p and Re 5d.", "The remaining notes are on the crystal's structure and ground state.", "With spin–orbit coupling a gap in r²SCAN is usually too narrow, so it needn't be nearer the real one than the gap without.", "The magnetic orders were compared without spin–orbit coupling, which is strong on Re, and can change which is lowest.", "r²SCAN can choose the wrong magnetic order, or give one to a crystal that really has none."], "caution": "The crystal's structure or ground state is in some doubt; see the notes after the results.", "structure": {"cell": {"a": 14.236, "b": 6.374, "c": 10.276, "beta": 134.67}, "sites": [["Rb", "8f", 0.1595, 0.1845, 0.2383], ["Re", "4e", 0, 0.7087, 0.25], ["F", "4e", 0, 0.4036, 0.25], ["F", "8f", 0.0828, 0.0414, 0.9073], ["F", "8f", 0.0937, 0.2976, 0.6753], ["F", "8f", 0.1597, 0.3833, 0.9921]], "relaxed_in": "r²SCAN", "starting_structure": "a calculated one from the Alexandria database"}, "values": {"filled_shells": {"Rb 4p": {"electrons_per_atom": 6.0, "centre_eV": -9.7, "lower_mark_eV": -9.9, "upper_mark_eV": -9.3}, "Re 5d": {"electrons_per_atom": 4.0, "centre_eV": -4.82, "lower_mark_eV": -7.1, "upper_mark_eV": 0.0}, "F 2p": {"electrons_per_atom": 5.6, "centre_eV": -4.66, "lower_mark_eV": -6.9, "upper_mark_eV": -3.1}}, "shares_within_0.3_eV_of_the_valence_band_top_percent": {"Re 5d": 62, "F 2p": 35, "the rest": 3}, "shares_within_0.3_eV_of_the_conduction_band_bottom_percent": {"Re 5d": 75, "F 2p": 22, "the rest": 3}, "shares_of_the_highest_filled_state_percent": {"Re 5d": 62, "F 2p": 35, "the rest": 3}, "shares_of_the_lowest_empty_state_percent": {"Re 5d": 76, "F 2p": 21, "the rest": 3}}, "ground_state": {"method": "r²SCAN", "program": "our DFT code", "energy_above_hull_meV_per_atom": 17, "magnetic_order": "antiferromagnetic", "kind_of_order_is_decided_in_this_method": false}, "notes_on_the_results": {"notes": ["The highest energy at which Rb 4p holds most of the states is −9.49 eV, and the next band begins 2.25 eV above that.", "The remaining notes are on the crystal's structure and ground state.", "The crystal lies 17 meV per atom above another structure of this formula, one built by analogy with a form of Rb₂TaF₇, in space group Pmmn.", "The magnetic order is undecided, since the lowest states are too close to rank with confidence.", "Without a U, the gap in r²SCAN of a compound with moments on an open d shell can be several times too narrow."]}, "run_times": {"this_property": ["Our DFT code, r²SCAN single point with density of states (20 atoms, 5×5×5 k-mesh, 11×11×11 k-mesh for the density of states, spin-polarised): 4.5 min on 16 vCPUs (AMD EPYC)."]}}